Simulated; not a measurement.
{"formula": "MnNb(PO4)2", "space_group": "P2_1/m", "property": "electric field gradients and quadrupole couplings", "method": {"name": "r²SCAN+U (U = 1.7 eV on Mn)", "program": "dft", "known_error": "In our tests on 74 crystals, none a known magnet or with a U, 83 quadrupole couplings lay typically 10% from the measured ones, but small ones can be far off, and in four salts with nearly degenerate d orbitals Fe's Mössbauer splittings were mostly 1.6 to 3 times too large."}, "notes": ["The gradients are for atoms at rest. Vzz is the tensor's principal value of largest size. A coupling is the size of eQVzz/h, for the isotope's tabulated quadrupole moment Q (Stone, IAEA, INDC(NDS)-0833, 2021). A site's number counts its element's sites in the structure's order.", "The gradients are those of the magnetic state, whose order, uneven filling of the orbitals or slight distortion can give a site a gradient or an asymmetry that the structure's symmetry forbids. Where it makes a site's atoms differ, the largest is given. An NQR line leaves out the hyperfine field of that order, which would split it.", "The remaining notes are on the crystal's structure and ground state.", "r²SCAN+U can choose the wrong magnetic order, or give one to a crystal that really has none."], "caution": "Some of these results are doubtful; see the notes after them.", "structure": {"cell": {"a": 4.927, "b": 6.048, "c": 10.001, "beta": 92.26}, "sites": [["Mn", "2e", 0.0801, 0.25, 0.2187], ["Nb", "2e", 0.4176, 0.25, 0.7151], ["P", "2e", 0.6043, 0.25, 0.4144], ["P", "2e", 0.8593, 0.25, 0.9041], ["O", "2e", 0.1587, 0.25, 0.8682], ["O", "2e", 0.3008, 0.25, 0.3964], ["O", "2e", 0.6923, 0.25, 0.5628], ["O", "2e", 0.8318, 0.25, 0.0524], ["O", "4f", 0.2943, 0.5544, 0.1691], ["O", "4f", 0.2652, 0.5471, 0.6576]], "relaxed_in": "r²SCAN+U (U = 1.7 eV on Mn)", "starting_structure": "a calculated one from the Materials Project"}, "values": {"sites": {"Mn": {"Vzz_1e21_V_per_m2": -8.82, "asymmetry": 0.57, "isotope": "55Mn", "quadrupole_coupling_size_MHz": 70.4, "highest_NQR_line_MHz": 20.0}, "Nb": {"Vzz_1e21_V_per_m2": -12.7, "asymmetry": 0.19, "Vzz_axis": "towards a neighbouring O", "isotope": "93Nb", "quadrupole_coupling_size_MHz": 98.2, "highest_NQR_line_MHz": 16.3}, "P1": {"Vzz_1e21_V_per_m2": -2.96, "asymmetry": 0.73}, "P2": {"Vzz_1e21_V_per_m2": -3.57, "asymmetry": 0.54}, "O1": {"Vzz_1e21_V_per_m2": 9.21, "asymmetry": 0.26, "isotope": "17O", "quadrupole_coupling_size_MHz": 5.7, "highest_NQR_line_MHz": 1.69}, "O2": {"Vzz_1e21_V_per_m2": 8.3, "asymmetry": 0.34, "isotope": "17O", "quadrupole_coupling_size_MHz": 5.14, "highest_NQR_line_MHz": 1.51}, "O3": {"Vzz_1e21_V_per_m2": 8.53, "asymmetry": 0.02, "isotope": "17O", "quadrupole_coupling_size_MHz": 5.28, "highest_NQR_line_MHz": 1.58}, "O4": {"Vzz_1e21_V_per_m2": 8.93, "asymmetry": 0.06, "isotope": "17O", "quadrupole_coupling_size_MHz": 5.53, "highest_NQR_line_MHz": 1.66}, "O5": {"Vzz_1e21_V_per_m2": -7.67, "asymmetry": 0.85, "isotope": "17O", "quadrupole_coupling_size_MHz": 4.75, "highest_NQR_line_MHz": 1.29}, "O6": {"Vzz_1e21_V_per_m2": 8.74, "asymmetry": 0.44, "isotope": "17O", "quadrupole_coupling_size_MHz": 5.41, "highest_NQR_line_MHz": 1.57}}}, "ground_state": {"method": "r²SCAN+U", "program": "dft", "energy_above_hull_meV_per_atom": 86, "magnetic_order": "ferrimagnetic", "kind_of_order_is_decided_in_this_method": false}, "notes_on_the_results": {"notes": ["By Löwdin's projections, Nb's d orbitals hold 3.06 electrons, and dxy + dx²−y² − (dxz + dyz)/2 − dz² is −0.36, with z along the axis of Vzz. These counts move charge from anions to cations, so they compare only between sites with like neighbours, and to about 0.03 electron. A positive imbalance makes Vzz more positive, but uneven p orbitals, which aren't counted, often outweigh it.", "Where the asymmetry is near 1, Vzz's sign and axis say little.", "The remaining notes are on the crystal's structure and ground state.", "The magnetic order is undecided, since the lowest states are too close to rank with confidence.", "The crystal has moments on Nb, which has no U, and in our tests on such compounds the gap in r²SCAN+U was typically a third of HSE06's."]}, "run_times": {"this_property": ["r²SCAN+U single point with electric field gradients (24 atoms, 120 k-points, spin-polarised): 34 s on 16 vCPUs (AMD EPYC).", "r²SCAN+U single point (24 atoms, 120 k-points, spin-polarised): 37 s on 16 vCPUs (AMD EPYC).", "Together these used 19 vCPU-minutes."]}}